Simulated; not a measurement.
{"formula": "CaCo5Ge3", "space_group": "Cmcm", "property": "relaxed structure and formation energy", "method": {"name": "r²SCAN", "program": "dft", "known_error": "On magnetic metals in our tests, it missed measured formation enthalpies by 0.08 eV per atom and volumes by 2% on average. Its competing phases and elements may have used any of our builds. Put on one zero, their energies agreed within 0.13 meV per atom in nine of ten, but about one magnetic run in fifty ended in another state."}, "notes": ["A learned potential took the relaxation's first steps, and DFT finished it. No distortion of lower symmetry was looked for, except any that an order of spins or orbitals brings, so the crystal may be unstable against one.", "The hull is built from a list of measured and predicted phases of these elements, in the same method. Most of those were relaxed by a learned potential and then loosely by DFT, which in a few left the potential's cell as it was.", "In our tests the cohesive energies of 22 transition metals missed by 0.4 eV per atom on average, and a compound carries its elements' errors in proportion.", "The states at the Fermi level are averaged over about 0.1 eV.", "A label such as Co1 counts that element's sites, in the structure's order.", "The formation energy is relative to fcc Ca, ferromagnetic fcc Co (lower in r²SCAN than its usual form) and diamond Ge.", "Our list of phases has no other structure of this formula, so none was compared.", "r²SCAN puts the magnetic metals Cr, Fe and Co too low in energy beside many of their compounds, so one that has been made can seem unstable, most of all where that element is among its competing phases. In our tests, the formation energies of CoSb, Co₂P, Zr₂Co, HfCo₂, FeGe, FeSi and Cr₃Si lay about 0.1 to 0.2 eV per atom above measured ones, but those of Pt's alloys with Cr or Fe (CrPt₃, FePt, FePt₃ and Fe₃Pt) lay about as far below.", "r²SCAN can give a metal moments that are too large, or that the real one lacks, and can choose the wrong order."], "structure": {"cell": {"a": 3.948, "b": 12.532, "c": 10.686}, "sites": [["Ca", "4c", 0, 0.2021, 0.25], ["Co", "4a", 0, 0, 0], ["Co", "8f", 0, 0.1839, 0.555], ["Co", "8f", 0, 0.4619, 0.1397], ["Ge", "4c", 0, 0.9034, 0.25], ["Ge", "8f", 0, 0.3654, 0.5505]], "relaxed_in": "r²SCAN", "before_relaxation": {"source": "a calculated one from the Alexandria database", "space_group": "Cmcm", "cell": {"a": 3.847, "b": 12.339, "c": 11.13}, "sites": [["Ca", "4c", 0, 0.1867, 0.25], ["Co", "4a", 0, 0, 0], ["Co", "8f", 0, 0.1889, 0.559], ["Co", "8f", 0, 0.453, 0.1407], ["Ge", "4c", 0, 0.8989, 0.25], ["Ge", "8f", 0, 0.374, 0.551]]}}, "values": {"formation_energy_eV_per_atom": -0.176, "energy_above_hull_meV_per_atom": 69, "cohesive_energy_eV_per_atom": 4.33, "band_gap_eV": 0.0, "states_at_fermi_level_per_eV_per_atom": 0.48, "unenhanced_sommerfeld_coefficient_mJ_per_K2_per_mol_of_atoms": 1.13, "density_g_per_cm3": 6.94, "volume_Å3_per_atom": 14.69, "magnetic_order": "ferromagnetic", "kind_of_order_is_decided_in_this_method": true, "net_moment_μB_per_formula_unit": 5.83, "dimensions_of_bonding": 3, "is_polar": false, "nearest_neighbours_Å": {"Co–Ge": 2.27, "Co–Co": 2.36, "Ca–Ge": 3.03}, "neighbours": {"Ca": "9 Ge (6 at 3.03 to 3.20 and 3 at 3.74 to 3.81 Å) and 14 Co at 3.21 to 3.79 Å", "Co1": "6 Co (2 at 2.38 and 4 at 2.52 Å) and 6 Ge (4 at 2.65 and 2 at 2.93 Å)", "Co2": "4 Ge (1 at 2.27, 1 at 2.35 and 2 at 2.36 Å), 5 Co (1 at 2.38, 2 at 2.83 and 2 at 2.84 Å) and 3 Ca (2 at 3.21 and 1 at 3.27 Å)", "Co3": "3 Co (1 at 2.36 and 2 at 2.52 Å), 4 Ge (1 at 2.36, 1 at 2.37 and 2 at 2.41 Å) and 1 Ca at 3.46 Å [3 more Co at 2.84 to 3.13 Å]", "Ge1": "8 Co (2 at 2.35, 4 at 2.41 and 2 at 2.93 Å) and 3 Ca (2 at 3.20 and 1 at 3.74 Å)", "Ge2": "7 Co (5 at 2.27 to 2.37 and 2 at 2.65 Å) and 2 Ca at 3.03 Å"}, "shortest_distances_of_other_pairs_Å": {"Ge–Ge": 3.54, "Ca–Ca": 3.95}, "lowest_mixture_of_other_formulas": [{"formula": "CaCo2Ge2", "space_group": "I4/mmm", "share_of_atoms": 0.556, "formation_energy_eV_per_atom": -0.398, "structure_is_from": "the Materials Project"}, {"formula": "CoGe", "space_group": "Pnma", "share_of_atoms": 0.222, "formation_energy_eV_per_atom": -0.104, "structure_is_by_analogy": true}, {"formula": "Co", "share_of_atoms": 0.222}], "energy_above_that_mixture_meV_per_atom": 69}, "run_times": {"relaxation_and_ground_state": ["The learned potential PET-OMat, first guess at the structure, which DFT may not use (18 atoms): 18 s on 4 vCPUs (Intel Xeon).", "r²SCAN single point, 2 runs (18 atoms): 36 s (160 k-points, light settings) and 43 s (40 k-points, spin-polarised) on 4 vCPUs (Intel Xeon).", "r²SCAN single point, 26 runs (spin-polarised): from 12 s (18 atoms, 160 k-points, light settings) to 3.7 min (18 atoms, 432 k-points) on 16 vCPUs, summing to 28 min.", "r²SCAN relaxation, 4 runs (spin-polarised): from 31 s (36 atoms, 84 k-points, 6 steps) to 3.4 min (72 atoms, 54 k-points, 6 steps) on 16 vCPUs, summing to 5.2 min.", "r²SCAN single point, 3 runs (18 atoms, 160 k-points, spin-polarised, light settings): 8.9 to 12 min each on 16 vCPUs (Intel Xeon), summing to 31 min.", "r²SCAN single point with band energies (18 atoms, 432 k-points, bands at 168 k-points, spin-polarised): 2.5 min on 16 vCPUs (Intel Xeon).", "Together these used 18 vCPU-hours."]}}